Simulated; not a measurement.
{"reaction": "[Pd(SO₄)(H₂O)₃] ⇌ [Pd(SO₄)(OH)(H₂O)₂]⁻ + H⁺", "what": "Loss of a proton from Pd(II) with 1 × sulfate, at a net charge of 0", "ligand": {"name": "sulfate", "as_a_neutral_molecule": "H₂SO₄", "SMILES_without_its_movable_protons,_and_with_its_donors_numbered": "[O-:1]S([O-:2])(=[O:3])=[O:4]"}, "about": "An equilibrium in water at 25 °C and infinite dilution, of the sort that decides what wet etches, cleans and polishes dissolve and keep in solution. A complex here has one central atom, and is given in its lowest form found, with whatever number of bound waters that has. Ions and ligands are crossed to fill series, so many of these species would really precipitate, polymerise or react further, or form too slowly to be seen, and none of that is considered.", "series": ["Loss of a proton from M(II) with 1 × sulfate, at a net charge of 0", "Loss of a proton from Pd(II) with 1 × L, at a net charge of 0", "Loss of a proton from Pd(II) with n × sulfate, at a net charge of +2 − 2n", "Loss of a proton from Pd(II) with 1 × sulfate, at a net charge of q"], "method": {"solvent": "There are two models of the water, both inside a continuum. The fuller one gives each solute 12 explicit outer waters, beyond any that are bound to its centre. The other has no outer waters. The continuum has no hydrogen bonds, and hydrates small or highly charged ions too weakly, so without outer waters a reaction that neutralises charge is often too favourable by many powers of ten.", "structures": "The learned potential OrbMol-v2, with a cheap continuum and corrections from DFT, searched the number of bound waters, the donors, the protons' places, the shape and the conformation. The lowest forms were then relaxed in B3LYP-D4 by PySCF, in C-PCM water with SMD's radii, with def2-SVP on H to F, def2-TZVP on heavier atoms (less the main groups' f functions), and diffuse functions on N, chalcogens and halogens. They were ranked by their free energy in ωB97M-V, the main method, less 8 kJ/mol for each bound water, which is our estimate of its gain from outer waters. The lowest was given outer waters, as were any close second and any likely form with one or two more bound waters, which may last only among outer ones. The lowest of those was then taken, by that method and the potential's vibrations, or by DFT's own where those were in doubt. It's used in every method. The model with no outer waters uses the form from which that cluster was begun, which needn't be its own lowest. Except under its clusters, a species is described below as it is with no outer waters.", "outer_waters": "The learned potential searched about 250 arrangements of the outer waters on that form, and B3LYP-D4 relaxed the whole of the likeliest cluster in which the solute keeps its protons and ligands. Its vibrations are from one-sided differences of DFT's forces, less the potential's estimate of their anharmonic error. A solute X has the chemical potential of X(H₂O)₁₂, less that of (H₂O)₁₂ at a twelfth of the liquid's concentration. One minimum so stands for the liquid's many arrangements. Bound waters may come off as it relaxes, which leaves more than 12 outer ones, and those further ones are subtracted at water's own chemical potential. The solute's conformation isn't searched again among the waters, so it may keep an inner hydrogen bond that they would really open. A free ligand, or an ion with only water's ligands, usually has the mean of two or three independent searches. Any CCSD(T) value with outer waters is ωB97M-V's, plus what CCSD(T) changes in the reaction without them, in which each proton is for this counted as H₃O⁺ less H₂O. There is none if a species has another form among the waters.", "free_energies": "All methods share the terms for nuclear motion: a rigid rotor with B3LYP-D4's unscaled harmonic vibrations, from differences of its forces, with Grimme's free-rotor entropy for modes under about 100 cm⁻¹. Small imaginary wavenumbers, which waters' nearly free turns often give, count as real. The terms include the spin's multiplicity and the symmetry number, which for a complex and its clusters is that of its donors on the nearest ideal polyhedron, halved if it's chiral and its ligand isn't. A linear complex has the whole molecule's, if that is larger. Other forms, conformers and orbital degeneracy aren't counted. Solutes are at 1 mol/L, and water is the pure liquid.", "stand_ins": "So it searched again, with a closed-shell element standing in for the centre, for the forms and outer waters of [Pd(SO₄)(OH)(H₂O)₂]⁻. DFT relaxed both results with the real element, and the second was taken if it was clearly lower or a new form.", "energies": "Final energies are single points by PySCF, in the def2-TZVPD basis with density fitting, in SMD's continuum of water at 25 °C, with SMD18's radii for Br and I and at least 2 Å for each metal. Elements past Kr have def2's scalar-relativistic core potentials, and there is no other relativity, no spin–orbit coupling and no counterpoise correction. The second continuum is C-PCM, with 1.2 times the van der Waals radii (1.32 Å for H, and at least 2.4 Å for metals) and no surface tensions. The values in a vacuum are on the same structures. There most ions with two or more negative charges don't bind their last electrons, which only the basis holds in. CCSD(T) is a composite estimate of its basis limit in a vacuum, with ωB97M-V's solvation energy added: Hartree–Fock in quadruple zeta, MP2's correlation extrapolated from triple and quadruple zeta (both by PySCF), and Psi4's DLPNO-CCSD(T) less its local MP2 in triple zeta, with its normal cut-offs, but for a tight one on pairs and looser ones on triples. The bases are jun-cc-pV(n+d)Z for H, B to F and Al to Cl, cc-pwCVnZ for the d block, and aug-cc-pwCVnZ less its highest diffuse shell for the heavier p block, with core potentials from Cu on. The d block's outer cores and the heavier p block's d shells are correlated, and other cores are frozen. On 14 small reactions of ours, the local approximation was 0.014 eV (0.6% of their mean size) from canonical CCSD(T) on average, and at most 0.04 eV (3%), and bound every complex a little too weakly.", "water": "With outer waters, a water molecule's chemical potential is the step from (H₂O)₁₂ to (H₂O)₁₃, by the means of about 16 searches of each. Without them, it's that of one molecule in the continuum, at 55.34 mol/L.", "protons": "With outer waters, the proton's chemical potential is calculated, as the step from (H₂O)₁₂ to H⁺(H₂O)₁₂. Without them it isn't calculated: its hydration free energy is −1112.5 kJ/mol, which Tissandier and colleagues derived from measurements (as given by Kelly, Cramer and Truhlar, J. Phys. Chem. B 111, 408).", "properties": "Charges, spins and Wiberg's bond orders are of ωB97M-V's orbitals in SMD, in intrinsic atomic orbitals that are built on the free atoms' Hartree–Fock orbitals. The frontier levels are that calculation's too, where the lowest empty one is often a diffuse state, and the dipole is about the centre of mass.", "tests": "Of 464 species that were searched again with twice the starts, 13 came out over 14 kJ/mol lower with outer waters, which is 2.5 powers of ten in a constant, and 13 as much higher. The largest fall was 25 kJ/mol. Of 925 searches of outer waters on ions that had several, 1 ended over 25 kJ/mol above their middle one, or the lower of two. Such a stray is left out, but wouldn't be noticed in a complex with a ligand, which nearly always has only one. In 189 reactions with no outer waters, ωB97M-V/def2-QZVPPD was 2.9 kJ/mol from the main method on average (4.2% of their free energies' mean size). In 189 reactions with no outer waters, ωB97M-V by Psi4 was 0.9 kJ/mol from the main method on average (1.3% of their free energies' mean size).", "runs": "The runs below include those on rival forms, whose warnings needn't apply to the forms that are used."}, "results": [{"model": "with 12 outer waters", "equation": "[Pd(SO₄)(H₂O)₃] ⇌ [Pd(SO₄)(OH)(H₂O)₂]⁻ + H⁺", "known_error": "Against 183 pKa values of complexes and oxoacids that were measured, or follow from measured constants, ωB97M-V's values with 12 outer waters were 1.6 powers of ten off on average (26% of their mean size), with a mean error of −0.3. The other methods' average misses were: PBE0-D3(BJ) 2.2, r²SCAN-D4 2.6, CCSD(T) 2.1 (on 81). Between like-charged cases that differ only in the ion or the ligand, the 1548 changes were off by 55% of their measured mean size, and 90% of the 1221 of a power of ten or more had the right sign. Within one oxidation state, the 563 changes were off by 80% of their measured mean size, and 85% of the 362 of a power of ten or more had the right sign. The check of ωB97M-V, whose marks were 2 powers of ten, 50% and 85%, was missed. For the 50 with this case's charges, the mean error was −1.0, with a standard deviation of 2.2. For the 4 with this ion, the mean error was +1.4. Too few have this ligand to give an error for those.", "scatter": "Independent searches of one solute's outer waters scatter by about 6 kJ/mol, which here is a standard deviation of about 1.4 in the value.", "pKa": {"ωB97M-V": 7.2, "PBE0-D3(BJ)": 7.4, "r²SCAN-D4": 6.0, "CCSD(T)": 7.4}, "agreement": "The 4 methods agree in sign, and span 1.4, or 19% of ωB97M-V's value. They share the structures and the model of the water, whose errors aren't in that spread."}, {"model": "with no outer waters", "equation": "[Pd(SO₄)(H₂O)₃] ⇌ [Pd(SO₄)(OH)(H₂O)₂]⁻ + H⁺", "known_error": "Against 184 pKa values of complexes and oxoacids that were measured, or follow from measured constants, ωB97M-V's values with no outer waters were 3.7 powers of ten off on average (61% of their mean size), with a mean error of −1.6. The other methods' average misses were: PBE0-D3(BJ) 3.7, r²SCAN-D4 3.6, LC-ωPBE-D3(BJ) 3.8, CCSD(T) 4.3 (on 98). Between like-charged cases that differ only in the ion or the ligand, the 1583 changes were off by 91% of their measured mean size, and 87% of the 1256 of a power of ten or more had the right sign. Within one oxidation state, the 564 changes were off by 118% of their measured mean size, and 85% of the 363 of a power of ten or more had the right sign. The check of ωB97M-V, whose marks were 2 powers of ten, 50% and 85%, was missed. For the 51 with this case's charges, the mean error was −1.4, with a standard deviation of 3.9. For the 4 with this ion, the mean error was −1.4. Too few have this ligand to give an error for those.", "pKa": {"ωB97M-V": 2.2, "PBE0-D3(BJ)": 4.6, "r²SCAN-D4": 2.9, "LC-ωPBE-D3(BJ)": 5.1, "CCSD(T)": 4.0}, "agreement": "The 5 methods agree in sign, and span 2.9, or 132% of ωB97M-V's value. They share the structures and the model of the water, whose errors aren't in that spread.", "in_another_continuum": {"ωB97M-V in C-PCM": 0.6}}], "free_energy's_parts_kJ_per_mol": {"ωB97M-V energy in a vacuum": 1271.9, "ωB97M-V SMD solvation": -93.0, "the protons' cited hydration": -1112.5, "B3LYP-D4 nuclear motion, with spin and symmetry": -53.6, "total with no outer waters": 12.7, "ωB97M-V change to the model with outer waters": 28.5, "total with 12 outer waters": 41.2}, "species": [{"species": "[Pd(SO₄)(H₂O)₃]", "spin": "singlet", "spins_tried": ["singlet"], "coordination_number": 4, "shape": "square planar", "opposite_each_other": ["H₂O and H₂O", "H₂O and sulfuryl O of SO₄"], "bonds_to_the_centre": [{"donor": "sulfuryl O of SO₄", "B3LYP-D4_lengths_Å": [1.993], "ωB97M-V_bond_orders": [0.44]}, {"donor": "H₂O", "B3LYP-D4_lengths_Å": [2.039, 2.06, 2.073], "ωB97M-V_bond_orders": [0.34, 0.3, 0.28]}], "ωB97M-V_charges_e": {"Pd": 1.04, "SO₄": -1.55, "H₂O, on average": 0.17}, "most_positive_proton": {"on": "O", "ωB97M-V_charge_e": 0.451, "B3LYP-D4_bond_length_Å": 0.975}, "ωB97M-V_levels_eV": {"highest filled": -10.039, "lowest empty": -0.621}, "ωB97M-V_dipole_D": 24.45, "ωB97M-V_SMD_solvation_energy_kJ_per_mol": -302.6, "CCSD_T1_diagnostic": 0.0208, "B3LYP-D4_zero_point_energy_kJ_per_mol": 246.5, "symmetry_number": 2, "searched": {"relaxations by the learned potential": 660, "constitutions ranked by DFT": 25, "forms that DFT began to relax": 9}, "other_forms": [{"form": "[Pd(SO₄)(H₂O)₂]", "spin": "singlet", "shape": "square planar", "donors": {"sulfuryl O of SO₄": 2, "H₂O": 2}, "free_energy_above_it_with_no_outer_waters_kJ_per_mol": {"ωB97M-V": -2.5, "PBE0-D3(BJ)": -1.5, "r²SCAN-D4": -0.9, "LC-ωPBE-D3(BJ)": -1.4}}], "B3LYP-D4_harmonic_wavenumbers_cm⁻¹": "40i 38 62 112 124 149 172 178 208 277 280 403 418 426 438 468 488 564 596 623 624 644 752 771 792 846 979 1049 1122 1175 1586 1588 1591 2926 3702 3706 3746 3775 3775", "B3LYP-D4_atoms_Å": "Pd 0.000 0.000 0.000; O -1.262 -1.518 0.277; S -0.973 -2.602 1.361; O -2.059 -3.567 1.227; O -0.926 -1.948 2.669; O 0.344 -3.203 1.013; O 1.562 -1.293 -0.217; O -1.626 1.257 0.143; O 1.203 1.643 -0.389; H 1.666 1.960 0.407; H 2.364 -0.974 0.234; H -1.420 2.103 0.581; H 1.268 -2.137 0.260; H 1.903 1.450 -1.039; H -2.345 0.854 0.662", "forms_compared_with_outer_waters": {"about": "Each is from its own search, and as DFT left it. Their free energies are by ωB97M-V and the learned potential's vibrations, and are unsure by about 10 kJ/mol. ", "forms": [{"form": "[Pd(SO₄)(H₂O)₃]", "spin": "singlet", "shape": "square planar", "donors": {"sulfuryl O of SO₄": 1, "H₂O": 3}, "free_energy_kJ_per_mol": 0}, {"form": "[Pd(SO₄)(H₂O)₂]", "spin": "singlet", "shape": "square planar", "donors": {"sulfuryl O of SO₄": 2, "H₂O": 2}, "free_energy_kJ_per_mol": 37}]}, "its_clusters_with_outer_waters": [{"hydrogen_bonds_given_to_the_outer_waters": 5, "hydrogen_bonds_taken_from_them": 6, "ωB97M-V_charge_on_them_e": 0.21, "B3LYP-D4_bonds_to_the_centre_Å": {"sulfuryl O of SO₄": [2.028], "H₂O": [2.038, 2.041, 2.047]}, "ωB97M-V_chemical_potential_less_that_with_no_outer_waters_kJ_per_mol": -49.6}], "the_first_cluster's_B3LYP-D4_atoms_Å": "Pd 0.000 0.000 0.000; O -0.949 -1.445 1.061; S -0.609 -1.599 2.547; O -1.465 -2.687 3.042; O -0.893 -0.327 3.236; O 0.824 -1.948 2.658; O 1.785 -0.938 0.318; O -1.830 0.831 -0.335; O 0.931 1.490 -1.051; H 1.357 2.086 -0.362; H 2.494 -0.278 0.607; H -1.763 1.697 -0.825; H 1.638 -1.499 1.118; H 1.676 1.129 -1.636; H -2.294 1.002 0.546; O 2.676 -0.128 3.736; H 2.169 0.627 4.072; H 1.992 -0.761 3.422; O 4.968 -0.021 -0.975; H 5.745 0.539 -1.118; H 4.615 0.244 -0.095; O -5.221 -0.188 2.262; H -4.898 -1.106 2.447; H -5.751 0.056 3.037; O 0.346 2.264 3.001; H 0.017 1.342 3.010; H -0.465 2.818 2.920; O -4.233 -2.689 2.742; H -4.400 -3.298 2.006; H -3.255 -2.669 2.834; O -1.298 2.983 -1.831; H -1.317 3.852 -1.400; H -0.369 2.679 -1.752; O 2.815 0.510 -2.561; H 3.082 1.104 -3.278; H 3.639 0.343 -2.033; O 3.583 0.713 1.287; H 3.388 0.440 2.218; H 3.140 1.587 1.177; O -2.027 3.674 2.688; H -2.487 2.840 2.426; H -2.019 4.219 1.887; O -2.900 1.174 2.030; H -2.259 0.637 2.549; H -3.778 0.722 2.136; O -1.520 -5.104 1.585; H -1.484 -4.284 2.120; H -1.516 -5.819 2.238; O 1.941 2.866 0.952; H 2.108 3.820 0.938; H 1.330 2.684 1.724"}, {"species": "[Pd(SO₄)(OH)(H₂O)₂]⁻", "spin": "singlet", "spins_tried": ["singlet"], "coordination_number": 4, "shape": "square planar", "opposite_each_other": ["H₂O and OH", "H₂O and sulfuryl O of SO₄"], "bonds_to_the_centre": [{"donor": "sulfuryl O of SO₄", "B3LYP-D4_lengths_Å": [2.021], "ωB97M-V_bond_orders": [0.38]}, {"donor": "OH", "B3LYP-D4_lengths_Å": [1.964], "ωB97M-V_bond_orders": [0.54]}, {"donor": "H₂O", "B3LYP-D4_lengths_Å": [2.091, 2.105], "ωB97M-V_bond_orders": [0.25, 0.25]}], "ωB97M-V_charges_e": {"Pd": 0.97, "SO₄": -1.61, "OH": -0.6, "H₂O, on average": 0.12}, "most_positive_proton": {"on": "O", "ωB97M-V_charge_e": 0.445, "B3LYP-D4_bond_length_Å": 0.973}, "ωB97M-V_levels_eV": {"highest filled": -9.511, "lowest empty": 0.187}, "ωB97M-V_dipole_D": 19.69, "ωB97M-V_SMD_solvation_energy_kJ_per_mol": -395.6, "CCSD_T1_diagnostic": 0.0201, "B3LYP-D4_zero_point_energy_kJ_per_mol": 212.2, "symmetry_number": 1, "searched": {"relaxations by the learned potential": 440, "constitutions ranked by DFT": 22, "forms that DFT began to relax": 18}, "other_forms": [{"form": "[Pd(SO₄)(OH)(H₂O)]⁻", "spin": "singlet", "shape": "square planar", "donors": {"sulfuryl O of SO₄": 2, "H₂O": 1, "OH": 1}, "free_energy_above_it_with_no_outer_waters_kJ_per_mol": {"ωB97M-V": 2.2, "PBE0-D3(BJ)": 2.6, "r²SCAN-D4": 3.2, "LC-ωPBE-D3(BJ)": 2.6}}], "B3LYP-D4_harmonic_wavenumbers_cm⁻¹": "35 49 54 119 143 174 184 197 219 263 273 385 392 412 434 480 537 565 584 595 637 701 726 866 908 976 1006 1102 1150 1586 1591 3081 3716 3770 3774 3790", "B3LYP-D4_atoms_Å": "Pd 0.000 0.000 0.000; O -0.401 3.215 0.984; S -1.631 2.617 0.392; O -1.567 1.094 0.657; O -1.676 2.845 -1.056; O -2.835 3.087 1.080; O -1.240 -1.228 -0.900; O 1.380 1.313 0.895; O 1.570 -1.198 -0.687; H -2.129 -0.859 -0.780; H 1.648 1.007 1.778; H 0.839 2.148 1.036; H 2.208 -1.428 0.012; H 1.245 -2.047 -1.036", "its_clusters_with_outer_waters": [{"hydrogen_bonds_given_to_the_outer_waters": 4, "hydrogen_bonds_taken_from_them": 9, "ωB97M-V_charge_on_them_e": -0.2, "B3LYP-D4_bonds_to_the_centre_Å": {"sulfuryl O of SO₄": [2.038], "OH": [1.987], "H₂O": [2.06, 2.089]}, "ωB97M-V_chemical_potential_less_that_with_no_outer_waters_kJ_per_mol": -28.2}], "the_first_cluster's_B3LYP-D4_atoms_Å": "Pd 0.000 0.000 0.000; O -0.475 2.872 1.940; S -1.541 2.613 0.940; O -1.570 1.108 0.678; O -1.248 3.304 -0.326; O -2.869 2.954 1.464; O -1.310 -1.221 -0.861; O 1.445 1.142 0.985; O 1.521 -1.256 -0.593; H -2.169 -0.760 -1.000; H 1.749 0.578 1.753; H 0.980 1.901 1.406; H 1.579 -1.912 0.170; H 1.211 -1.777 -1.384; O -2.423 -0.665 2.649; H -2.129 -1.531 2.285; H -2.162 -0.031 1.947; O 0.212 -2.409 -2.636; H 0.111 -3.370 -2.565; H -0.528 -2.020 -2.084; O -0.400 0.754 4.011; H -1.120 0.176 3.670; H -0.421 1.530 3.417; O -3.825 -0.006 -1.308; H -3.564 0.855 -1.704; H -4.163 0.226 -0.415; O -1.386 -2.859 1.244; H -1.435 -2.325 0.396; H -1.871 -3.681 1.076; O -4.805 3.805 -0.502; H -4.199 3.588 0.232; H -4.351 3.419 -1.278; O 1.836 -0.445 3.090; H 2.576 -0.354 3.710; H 1.040 -0.051 3.544; O 1.516 4.841 1.806; H 2.262 4.465 2.298; H 0.787 4.196 1.930; O 1.385 -2.756 1.579; H 1.529 -2.018 2.214; H 0.408 -2.881 1.546; O -4.696 0.690 1.314; H -4.196 0.045 1.849; H -4.164 1.507 1.395; O -3.024 2.496 -2.307; H -2.739 2.656 -3.219; H -2.286 2.802 -1.733; O 1.386 4.160 -0.954; H 1.603 4.456 -0.046; H 0.478 3.811 -0.849"}], "run_times": ["a search by a learned potential (OrbMol-v2, with a cheap continuum), with single points by B3LYP-D4 in C-PCM water in PySCF (18 atoms): 79 s on 16 vCPUs (Intel Xeon).", "relaxation of the likeliest forms by B3LYP-D4 in C-PCM water, in PySCF, 3 runs (14 to 15 atoms): 708 to 1,155 s each on 8 vCPUs (AMD EPYC, Intel Xeon).", "a search by a learned potential (OrbMol-v2, with a cheap continuum), with single points and forces by B3LYP-D4 in C-PCM water in PySCF, 3 runs (15 to 17 atoms): 151 to 179 s each on 16 vCPUs (AMD EPYC).", "a search by a learned potential (OrbMol-v2, with a cheap continuum), with single points by B3LYP-D4 in C-PCM water in PySCF (3 atoms): 18 s on 8 vCPUs (AMD EPYC).", "relaxation of the likeliest forms by B3LYP-D4 in C-PCM water, in PySCF (3 atoms): 17 s on 4 vCPUs (AMD EPYC).", "vibrations by B3LYP-D4 in C-PCM water, in PySCF (3 atoms): 5 s on 4 vCPUs (AMD EPYC).", "def2-TZVPD single points in PySCF, in four functionals in SMD water, and in ωB97M-V also in C-PCM and a vacuum, 9 runs (3 to 15 atoms): 11 to 602 s each on 4 vCPUs (AMD EPYC).", "vibrations by B3LYP-D4 in C-PCM water, in PySCF, 4 runs (11 to 15 atoms): 133 to 207 s each on 16 vCPUs (AMD EPYC, Intel Xeon).", "a search of outer waters by a learned potential (OrbMol-v2, with a cheap continuum), 3 runs (48 to 51 atoms): 813 to 1,153 s each on 32 vCPUs (AMD EPYC).", "relaxation with outer waters by B3LYP-D4 in C-PCM water, in PySCF, 4 runs (48 to 51 atoms): 494 to 1,651 s each on 16 vCPUs (AMD EPYC).", "def2-TZVPD single points in PySCF, in three functionals in SMD water, 3 runs (48 to 51 atoms): 1,171 to 1,467 s each on 16 vCPUs (AMD EPYC, Intel Xeon).", "vibrations with outer waters by B3LYP-D4 in C-PCM water, in PySCF, 4 runs (50 to 51 atoms): 1,829 to 2,108 s each on 32 vCPUs (AMD EPYC, Intel Xeon).", "a search by a learned potential (OrbMol-v2, with a cheap continuum and a closed-shell stand-in for the centre), with single points and forces by B3LYP-D4 in C-PCM water in PySCF (14 atoms): 227 s on 16 vCPUs (AMD EPYC).", "a search of outer waters by a learned potential (OrbMol-v2, with a cheap continuum), with a closed-shell stand-in for the centre (50 atoms): 1,100 s on 32 vCPUs (AMD EPYC)."]}